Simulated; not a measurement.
{"formula": "La3Ni2Ga4", "space_group": "C2/m", "property": "optical response and colour of a metal", "method": {"name": "r²SCAN", "program": "dft", "known_error": "In our tests on 21 metals, its reflectance near 633 nm missed the measured one by 4 percentage points in the median, but by 19 to 28 in copper, TiN and AuAl₂, and in an earlier test by 38 in VN."}, "notes": ["The spectrum is that of independent particles, without local fields or spin–orbit coupling. The free electrons' damping isn't calculated, but taken as 0.1 eV. The transitions between bands are smeared by 0.1 eV, and their lifetimes, which would smooth peaks and dips, are left out.", "A reflectance is a flat surface's at normal incidence, and the colour is that of its mirror reflection in daylight. They and ε are means over polarisations. The film is free-standing and has that mean ε, and the sunlight is AM1.5G. The sphere is far smaller than the wavelength, and a value for a range is a mean over photon energy. The dip is the lowest clear local minimum from 390 to 750 nm, and its place is only rough.", "r²SCAN misplaces the f levels of La, so the transitions from or to them are unreliable.", "The lowest plasmon is taken as the first energy at which ε₁ rises through zero with an ε₂ under 2, or under 5 if that zero is sharp. The strongest peak of energy loss can lie far higher. Over 8 eV ε₁ often grazes zero, so the plasmon can be many eV wide, and another zero could have counted. Its energy hasn't been tested against measurement."], "structure": {"cell": {"a": 11.07, "b": 4.338, "c": 8.603, "beta": 109.8}, "sites": [["La", "2a", 0, 0, 0], ["La", "4i", 0.3207, 0, 0.3599], ["Ni", "4i", 0.3977, 0, 0.7313], ["Ga", "4i", 0.0246, 0, 0.3565], ["Ga", "4i", 0.2604, 0, 0.9159]], "relaxed_in": "r²SCAN", "starting_structure": "a calculated one from the Alexandria database"}, "values": {"unscreened_plasma_energy_of_free_electrons_eV": 2.49, "least_unscreened_plasma_energy_over_polarisations_eV": 1.79, "polarisation_of_plasmon_and_onset": "in the direction in which the crystal conducts best", "lowest_plasmon_eV": 13.08, "interband_onset_eV": null, "reflectance_percent": {"450 nm": 54, "550 nm": 50, "633 nm": 54, "650 nm": 55}, "permittivity_at_633_nm": {"ε1": -0.96, "ε2": 18}, "dip_in_reflectance": {"wavelength_nm": 560, "reflectance_percent": 49}, "interband_ε2": {"0.5 eV": 49, "0.75 eV": 46, "1 eV": 44, "1.25 eV": 33, "1.5 eV": 27, "2 eV": 17, "3 eV": 14, "5 eV": 7.5}, "plasmonic_quality_−ε1/ε2_at_633_nm": 0.05, "colour_CIELAB": {"L*": 77, "a*": 2, "b*": -2, "C*": 3}, "sunlight_absorbed_by_an_opaque_piece_percent": 43, "daylight_through_a_10_nm_film_percent": 25, "width_of_hyperbolic_range_eV": 0.0, "absorption_of_a_small_sphere_in_water_um2_per_um3": {"400 to 700 nm": 15, "700 to 1350 nm": 4.9}, "mean_interband_ε2_from_800_to_2500_nm": 40}, "ground_state": {"method": "r²SCAN", "program": "dft", "energy_above_hull_meV_per_atom": 65, "magnetic_order": "none"}, "notes_on_the_results": {"notes": ["The free electrons' plasma energy is 2.49 eV (3.3 along b, 2.2 at 21° from a and 1.8 at 40° from c). The plasmon is given for light polarised in the direction in which the crystal conducts best. That polarisation's ε₁ first rises through zero at 0.65 eV, but with an ε₂ of 45 that is too damped to count as a plasmon. The lowest zero that is sharp, or has little loss, is the plasmon at 13.08 eV.", "For light polarised in the direction in which the crystal conducts best, the ε₂ of the transitions between bands is already over 1 at 0.3 eV, the lowest energy that is looked at, so no onset is given. A clear window, in which it stays under 1 just above the plasmon, is looked for only where the plasmon lies under 5 eV.", "At 633 nm, by axis, ε is −6.2 + 19i at 34° from a, −2.9 + 15i along b and 6.2 + 20i at 14° from c. Depending on the polarisation, the reflectance runs from 50 to 59%, a contrast of 9 points.", "The absorption of a small sphere of it in water has no strong, clear peak between 0.5 and 5 eV, but rises to 73 μm² per μm³ by 5 eV. The sphere's plasmon needs ε₁ near −3.5 and a small ε₂.", "From 0.90 eV to 2.65 eV, ε₁ is negative for one polarisation and positive for another, and that is the widest of several such stretches. But to count as hyperbolic it has to be larger in size than ε₂ in both, and no such range is 0.05 eV wide. Within that stretch it comes nearest at 1.84 eV, where ε is −7.3 + 23i at 34° from a and 6.5 + 20i at 14° from c."]}, "run_times": {"this_property": ["r²SCAN single point with independent-particle optics (9 atoms, 375 k-points, 163 bands, k·p interpolation between the k-points): 70 s on 16 vCPUs (AMD EPYC)."]}}